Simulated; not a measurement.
{"formula": "Ca4GeSe5", "space_group": "I4", "property": "spin–orbit splittings at the band edges", "method": {"name": "r²SCAN with spin–orbit coupling", "program": "dft", "known_error": "In our tests on 11 semiconductors with no atom heavier than tellurium, r²SCAN's split-off energies were typically 5% under the measured ones (in Carrier and Wei, arXiv:cond-mat/0403409), while its gaps are usually too narrow, and its spin splittings have had only one test against measurement (Sakano et al., arXiv:1205.3005)."}, "notes": ["The bands, and so the gap, were made self-consistent with spin–orbit coupling, with no atom moved.", "Coordinates of k are in the reciprocal axes of the conventional cell.", "The remaining notes are on the crystal's structure and ground state.", "The gap in r²SCAN+rVV10 is typically 20 to 30% too narrow, by our tests."], "values": {"r²SCAN_gap_without_the_coupling_eV": 2.41, "r²SCAN_gap_with_the_coupling_eV": 2.4, "valence_top_at": "zone-boundary point k = (0.5, 0.5, 0.5)", "conduction_bottom_at": "zone-boundary point k = (0.5, 0.5, 0)", "valence_spin_splitting_meV": 0, "conduction_spin_splitting_meV": 0, "conduction_spin_splitting_coefficient_α_eV_Å": "under 0.05"}, "structure": {"cell": {"a": 9.286, "c": 5.893}, "sites": [["Ca", "8c", 0.1008, 0.3004, 0], ["Ge", "2a", 0, 0, 0.4677], ["Se", "2a", 0, 0, 0.035], ["Se", "8c", 0.0987, 0.2963, 0.4988]], "relaxed_in": "r²SCAN+rVV10", "starting_structure": "a calculated one from the Alexandria database"}, "ground_state": {"method": "r²SCAN+rVV10", "program": "dft", "energy_above_hull_meV_per_atom": 36, "magnetic_order": "none"}, "notes_on_the_results": {"notes": ["Without the coupling, neither edge is a threefold level that lies clear of the other bands, so no split-off energy is given.", "Spins at the valence edge: the band's two branches lie within 1 meV of each other. The edge is a valley away from the k-points at which time reversal makes them meet, so it has no linear coefficient. Of such points the band comes nearest to the edge at the zone-boundary point k = (0.5, 0, 0.5), 45 meV lower, near which its branches part by 2αk, with α of 0.06 eV Å roughly along [1 0 3], under 0.05 roughly along [3 −1 −3], and next to nothing at right angles to both.", "Spins at the conduction edge: the band's two branches lie within 1 meV of each other. Near the zone-boundary point k = (0.5, 0.5, 0) they have no splitting that is linear in k, or one with a coefficient under 0.05 eV Å."]}, "run_times": {"this_property": ["r²SCAN single point, 2 runs (10 atoms): 11 s (45 k-points) and 20 s (160 k-points) on 4 vCPUs (AMD EPYC).", "r²SCAN single point with band energies, 2 runs (10 atoms, 45 k-points): 14 s (bands at 13 k-points) and 25 s (bands at 42 k-points) on 4 vCPUs (AMD EPYC).", "r²SCAN+SOC single point with band energies (10 atoms, 45 k-points, with a search for the band edges over many further k-points): 50 s on 16 vCPUs (AMD EPYC).", "Together these used 18 vCPU-minutes."]}}